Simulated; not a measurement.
{"formula": "AgCu2PS4", "space_group": "I-42m", "property": "point defect", "of": {"defect": "Mg on Cu's site"}, "method": {"name": "HSE06 supercell at one k-point, with the atoms held where r²SCAN left them after a search in PBEsol, and corrected for its size", "program": "VASP 6.6.1, with our DFT code for the band gap and the permittivities, and pydefect 0.10.1 for the correction"}, "notes": ["Charges from +1 to −1 were calculated, in a supercell of 48 atoms whose images lie 10.0 Å apart. There, at one mean-value k-point, away from Γ, VASP relaxed eleven defect structures with PBEsol, and then, with r²SCAN, the best at each charge that the defect held. A relaxation stops, often at its first step in the second functional, once it is predicted to gain under 4 meV more in the first or 8 meV in the second, and that gain is counted. One that runs out of steps may have up to 50 meV left. The size correction (after Kumagai and Oba) uses a static permittivity of 9.8 to 10.0 by axis.", "This Mg has its usual valence at a charge of +1, so at −1 the last electrons may be trapped on the host's atoms beside it, or lie in its own 3s shell. Only the nearest neighbours are listed, so longer bonds may be left out.", "The remaining notes are on the crystal's structure and ground state.", "r²SCAN puts Cu's and Ag's filled d levels too high, so such a compound's gap is typically 0.6 to 1.1 eV too narrow, and can close."], "caution": "Some of these results are doubtful; see the notes after them.", "values": {"host_band_gap_eV": 2.53, "stable_charges": [1, -1], "transition_levels": [{"charges": "+1/-1", "above_valence_band_eV": 1.99, "below_conduction_band_eV": 0.55}]}, "structure": {"cell": {"a": 5.503, "c": 9.73}, "sites": [["Ag", "2a", 0, 0, 0], ["Cu", "4d", 0, 0.5, 0.25], ["P", "2b", 0, 0, 0.5], ["S", "8i", 0.2139, 0.2139, 0.3722]], "relaxed_in": "r²SCAN", "starting_structure": "a calculated one from the Alexandria database"}, "ground_state": {"method": "r²SCAN", "program": "our DFT code", "energy_above_hull_meV_per_atom": 0, "magnetic_order": "none"}, "notes_on_the_results": {"notes": ["VASP then ran HSE06 on four of the defect's structures and on the perfect cell, with the atoms held. Those are the states that were stable in r²SCAN or might become so, and the hybrid hasn't tested any other charge. The valence-band top is the perfect cell's highest level, moved by r²SCAN's step from its k-point to the true top, and the gap of 2.5 eV is HSE06's by our DFT code.", "As the Fermi level rises through the gap, the defect's charge goes from +1 to −1. (+1/−1) lies 1.99 eV above the valence-band top and 0.55 eV below the conduction-band bottom. It takes more than one electron at once (negative U), and there the charge 0 lies 0.21 eV higher.", "Counting from the valence-band top, the study from r²SCAN's energies, in the same gap, has (+1/−1) at 1.98 eV.", "At a charge of +1, it has 4 S at 2.42 Å, where Cu had 4 S at 2.30 Å. At a charge of −1, it has 4 S at 2.31 to 2.48 Å, where Cu had 4 S at 2.30 Å, and one S atom has moved 0.7 Å off its site.", "HSE06 often makes so wide a gap too narrow, by a few tenths of an eV or, in the widest, by over 2 eV, so levels may lie further from one edge or both than is given, and one just inside the true gap may be missed.", "Another form of this crystal is 2 meV per atom lower, so this one may be unstable to a distortion that this supercell can't hold."], "on_the_method": {"known_error": "Twenty donors' levels were 0.13 eV from measured ones on average, but the eight deeper than 0.1 eV were 0.3 off and the worst 1.2."}}, "run_times": {"this_property": ["Our DFT code, r²SCAN single point (8 atoms, 75 k-points): 4 s on 4 vCPUs (AMD EPYC).", "Our DFT code, HSE06 single point with band energies (8 atoms, 75 k-points, bands at 3 k-points): 39 s on 16 vCPUs (AMD EPYC).", "Our DFT code, r²SCAN single point with band energies (8 atoms, 147 k-points, bands at 4 k-points): 10 s on 4 vCPUs (AMD EPYC).", "Our DFT code, r²SCAN DFPT Γ-point phonons, permittivity and Born charges with their ground state (8 atoms, 5×5×5 k-mesh, further k-points of its own for the field's response): 34 s on 16 vCPUs (AMD EPYC).", "pydefect, finite-size charge corrections, 15 runs: 1 to 3 s each on 4 vCPUs (AMD EPYC), summing to 34 s.", "Its runs, timed or not, include those on the perfect crystal, and the semilocal search for the defect's structures."]}}